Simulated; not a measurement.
{"formula": "SrCaSi2P4", "space_group": "I-4", "property": "Bader charges", "method": {"name": "r²SCAN, with Bader's analysis of the density", "program": "our DFT code", "known_error": "In our tests on over 100 crystals, our DFT code's and VASP's mean charges of an element differed by 0.01 e in the median, and by about 0.3 e at most, in perchlorates, where our DFT code's match a calculation with all the electrons."}, "notes": ["Sites are numbered by element in the order of the structure's list, and are given only where an element's atoms differ by 0.05 e or more.", "A Bader charge is not an oxidation state: in a salt it's usually smaller, and in an alloy it also counts how the atoms share the space.", "Our own script averages the atoms' charges, and gives any maximum of the density on a bond between two like atoms of a non-metal or metalloid to those atoms.", "The remaining notes are on the crystal's structure and ground state.", "The gap in r²SCAN is typically 20 to 30% too narrow, by our tests."], "structure": {"cell": {"a": 6.72, "c": 7.911}, "sites": [["Sr", "2a", 0, 0, 0], ["Ca", "2c", 0, 0.5, 0.25], ["Si", "2b", 0, 0, 0.5], ["Si", "2d", 0, 0.5, 0.75], ["P", "8g", 0.1649, 0.2437, 0.6318]], "relaxed_in": "r²SCAN", "starting_structure": "a calculated one from the Open Quantum Materials Database"}, "values": {"mean_charges_e": {"Sr": 1.47, "Ca": 1.49, "Si": 2.09, "P": -1.78}, "charges_of_unlike_sites_e": {"Si1": 2.13, "Si2": 2.05}, "mean_basin_volumes_Å3": {"Sr": 19.2, "Ca": 15.2, "Si": 8.9, "P": 31.6}}, "ground_state": {"method": "r²SCAN", "program": "our DFT code", "energy_above_hull_meV_per_atom": 32, "magnetic_order": "none"}, "run_times": {"this_property": ["Our DFT code, r²SCAN single point with Bader charges (8 atoms, 6×6×6 k-mesh): 9 s on 4 vCPUs (AMD EPYC)."]}}